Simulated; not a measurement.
{"material": "amorphous As₂₉Te₅₆Se₁₅", "family": "infrared chalcogenide glasses", "design": {"base": "Te", "second": "As", "second_percent": 29, "third": "Se", "third_percent": 15, "fourth": null, "fourth_percent": 0}, "nominal_atomic_percent": {"As": 29.0, "Se": 15.0, "Te": 56.0}, "method": "One cell of this glass, which learned potentials quenched from the melt and DFT then relaxed. One cell's values scatter about the glass's. The melts were cooled under a load, which was chosen to bring six trial glasses near their measured densities. So fast a quench leaves more disorder than a real glass has, and the composition may really crystallise or unmix. VASP then calculated the cells in r²SCAN+rVV10 at one k-point, without spin. A learned potential proposes how the ions follow a strain or a field, and directions in which it slides are pinned. That can leave one cell's modulus a fifth too high. The moduli are Voigt's averages, an upper bound. Neighbours are counted within 0.4 Å of the sum of their covalent radii but not across four-membered rings, and their means are over the atoms. The mean bond length averages each kind of bond's median. The formation energy is from the elements' crystals and molecules, with no correction. The electrons' responses are plain r²SCAN's. The spectrum is of independent electrons on a finer mesh, with the empty bands raised by HSE06's shift. Tauc's line is fitted where α is 100,000 to 400,000 per cm. The index is at 1550 nm, from that spectrum alone. The index leaves out the defects' absorption, below the Tauc gap or under 0.25 eV in r²SCAN. A nearly gapless cell's index can be a fifth from the others'.", "check_against_measurements": {"summary": "Against measurements on chalcogenide films and glasses, this method's mean error, and its root-mean-square error in a change, were: density 3% low and 4% (32 cases, and 1 with no value); Young's modulus 14% low and 20% (32 cases); index 7% high and 11% (18 cases); dielectric constant κ 4% high and 24% (8 cases, and 2 with no value); Tauc gap 22% low and 29% (27 cases). Over amorphous materials of all sorts, they were 1% high and 2% for 50 bond lengths, and 1% high and 13% for 53 coordination numbers. Between like materials the Tauc gap did no better than predicting no change. There were too few cases to judge dielectric constant κ. No formation energy or thermal conductivity was compared.", "properties": {"density": {"bar": "met", "least_change_taken_as_resolved": "10%"}, "Young's modulus": {"bar": "missed, with an error in a change of 20%, against a bar of 13% and 44% for predicting no change", "least_change_taken_as_resolved": "22%"}, "refractive index": {"bar": "missed, with an error in a change of 11%, against a bar of 3.5% and 22% for predicting no change", "least_change_taken_as_resolved": "13%"}, "mean bond length": {"bar": "missed, with an error in a change of 2.7% among films, against a bar of 2% and 22% for predicting no change", "least_change_taken_as_resolved": "4%"}, "mean coordination number": {"bar": "missed, with an error in a change of 13% (15% among films), against a bar of 10% and 69% for predicting no change", "least_change_taken_as_resolved": "17%"}}, "failed": {"Tauc gap, between like materials": "an error in a change of 29%, against a bar of 9% and 24% for predicting no change"}}, "atoms_in_the_cell": {"As": 28, "Se": 15, "Te": 55}, "density_g_per_cm3": 5.318, "youngs_modulus_gpa": 20.089, "mean_coordination": 2.347, "mean_bond_length_angstrom": 2.632, "formation_energy_ev_per_atom": 0.083, "refractive_index": 4.398, "tauc_gap_ev": 0.721, "bulk_modulus_gpa": 14.701, "shear_modulus_gpa": 7.895, "hse06_gap_between_levels_at_gamma_ev": 0.356, "failures": ["It gave no response to a field. Its gap in r²SCAN is under 0.25 eV, which is too narrow for a finite field."], "structure_from_the_learned_potential": {"cubic_cell_side_angstrom": 14.622, "positions_angstrom": {"As": [[1.99, 3.734, 1.688], [5.143, 1.959, 3.516], [1.307, 11.651, 6.844], [3.844, 11.692, 12.772], [13.345, 8.703, 3.995], [12.09, 5.568, 4.22], [11.171, 7.786, 4.78], [8.515, 4.452, 10.852], [5.597, 10.323, 0.762], [13.837, 2.169, 14.455], [9.538, 7.107, 8.402], [4.651, 9.275, 12.61], [2.455, 10.057, 5.319], [10.28, 0.292, 13.005], [5.614, 3.135, 1.309], [12.622, 10.468, 2.326], [7.86, 9.695, 14.542], [7.775, 0.584, 10.33], [8.636, 3.127, 3.73], [14.179, 8.834, 12.175], [2.814, 12.104, 2.345], [11.59, 13.306, 3.945], [0.392, 2.538, 8.726], [6.579, 0.987, 0.567], [1.764, 13.717, 5.462], [3.017, 14.388, 1.204], [8.49, 13.041, 12.653], [2.609, 7.6, 10.009]], "Se": [[10.545, 11.13, 3.388], [7.049, 9.559, 12.289], [13.585, 7.945, 14.365], [4.353, 9.283, 10.246], [0.065, 4.375, 0.441], [13.89, 6.786, 2.708], [3.992, 13.209, 4.96], [9.972, 1.36, 10.853], [5.387, 12.542, 14.443], [6.508, 3.493, 4.824], [1.543, 7.452, 12.185], [6.367, 11.065, 2.909], [9.041, 11.849, 0.039], [6.868, 0.355, 2.919], [10.288, 4.972, 9.311]], "Te": [[10.056, 11.752, 10.946], [0.634, 3.621, 4.942], [1.3, 1.284, 2.592], [1.127, 11.474, 10.855], [13.315, 3.267, 10.707], [5.176, 7.448, 4.144], [11.56, 9.443, 0.131], [14.228, 4.594, 7.302], [8.793, 2.281, 14.449], [10.032, 4.167, 5.76], [0.533, 1.704, 12.168], [1.86, 10.521, 0.329], [2.233, 7.939, 1.422], [10.136, 8.047, 11.796], [11.895, 7.771, 7.315], [1.511, 7.855, 6.338], [3.527, 2.994, 14.346], [10.988, 5.806, 1.832], [4.804, 7.065, 1.195], [11.844, 3.43, 13.378], [4.745, 10.531, 6.598], [9.977, 14.558, 5.609], [0.858, 9.18, 8.817], [8.055, 10.512, 9.22], [9.126, 5.833, 13.076], [5.0, 5.539, 12.009], [12.52, 11.198, 8.674], [8.179, 6.279, 6.283], [6.663, 6.059, 9.868], [13.407, 13.514, 0.297], [7.847, 12.677, 5.55], [13.411, 11.465, 6.069], [11.61, 2.306, 2.33], [3.234, 1.747, 7.305], [2.778, 12.938, 9.263], [7.544, 1.999, 8.144], [7.487, 8.89, 3.604], [10.611, 14.401, 1.724], [6.452, 2.042, 12.171], [11.843, 13.88, 9.159], [0.451, 12.631, 3.364], [4.111, 1.333, 10.885], [8.334, 5.395, 2.414], [12.586, 1.587, 4.904], [13.993, 0.371, 7.61], [5.458, 7.881, 7.096], [1.46, 13.757, 13.785], [12.575, 7.181, 10.827], [5.69, 0.275, 6.94], [12.633, 13.326, 12.202], [9.27, 10.687, 6.809], [3.851, 4.398, 7.401], [3.118, 4.023, 10.698], [5.177, 12.831, 10.735], [3.221, 4.795, 4.672]]}}, "structure_relaxed_by_dft": {"cubic_cell_side_angstrom": 14.761, "positions_angstrom": {"As": [[1.928, 3.581, 1.701], [5.225, 1.944, 3.588], [1.399, 11.773, 6.886], [3.884, 12.033, 12.793], [13.327, 8.741, 4.214], [12.247, 5.574, 4.466], [11.113, 7.741, 4.825], [8.229, 4.702, 11.15], [5.713, 10.643, 0.896], [13.658, 2.241, 14.653], [9.256, 7.149, 8.47], [4.619, 9.416, 12.885], [2.613, 10.131, 5.461], [10.091, 0.442, 13.105], [5.755, 3.175, 1.453], [12.709, 10.307, 2.366], [7.913, 10.006, 14.655], [7.691, 0.693, 10.448], [8.75, 3.068, 3.85], [14.186, 8.903, 12.54], [2.954, 12.193, 2.297], [11.954, 13.295, 3.905], [0.383, 2.79, 8.695], [6.638, 0.984, 0.66], [1.716, 13.744, 5.365], [3.269, 14.476, 1.217], [8.371, 13.307, 12.68], [2.463, 7.533, 10.327]], "Se": [[10.778, 11.156, 3.546], [6.974, 9.783, 12.449], [13.499, 7.76, 14.566], [4.175, 9.306, 10.568], [0.112, 4.257, 0.234], [14.224, 6.763, 3.227], [3.967, 13.313, 4.782], [9.858, 1.561, 10.957], [5.481, 12.781, 14.649], [6.594, 3.496, 4.879], [1.385, 7.431, 12.464], [6.708, 11.465, 2.95], [9.062, 12.15, 14.682], [6.943, 0.327, 3.007], [9.964, 5.063, 9.524]], "Te": [[10.121, 12.178, 11.018], [0.702, 3.497, 4.941], [1.225, 1.087, 2.345], [1.606, 11.852, 10.981], [13.331, 3.321, 10.696], [5.31, 7.732, 4.033], [11.438, 9.122, 0.397], [14.351, 4.748, 7.159], [8.843, 2.223, 14.624], [10.022, 4.202, 5.878], [0.166, 1.471, 11.973], [1.865, 10.603, 0.273], [2.084, 8.138, 1.557], [10.132, 8.249, 11.858], [11.633, 7.821, 7.425], [1.724, 7.908, 6.52], [3.683, 3.091, 14.576], [11.433, 5.349, 1.985], [4.618, 7.059, 1.385], [11.802, 3.566, 13.429], [4.954, 10.647, 6.703], [10.269, 14.705, 5.346], [0.656, 8.821, 8.911], [8.366, 10.707, 9.328], [9.126, 6.121, 13.249], [4.712, 5.484, 12.279], [12.991, 11.734, 9.071], [8.043, 6.268, 6.32], [6.41, 6.425, 10.277], [13.939, 13.392, 0.074], [8.151, 12.838, 5.66], [13.622, 11.232, 6.441], [11.805, 2.263, 2.156], [3.235, 1.695, 7.309], [3.299, 12.755, 9.043], [7.416, 2.01, 8.216], [7.631, 9.177, 3.597], [11.448, 14.191, 1.429], [6.18, 1.899, 12.374], [12.052, 14.354, 9.076], [0.562, 12.459, 3.312], [4.028, 1.452, 10.686], [8.657, 5.174, 2.232], [12.91, 1.625, 4.781], [14.215, 0.57, 7.551], [5.642, 8.097, 7.408], [2.058, 13.906, 13.644], [12.609, 7.566, 10.83], [5.66, 0.235, 6.932], [13.222, 13.91, 12.194], [9.572, 10.8, 6.904], [4.036, 4.31, 7.269], [2.749, 3.934, 11.01], [5.481, 12.934, 10.832], [3.244, 4.856, 4.644]]}}, "run_times": ["melt and quench on a learned NEP in LAMMPS, and an anneal on PET-MAD-S 1.6, 6 runs (98 to 102 atoms): 650 to 714 s each on 4 vCPUs (Intel Xeon).", "r²SCAN+rVV10 relaxation in VASP, 6 runs (98 to 102 atoms): 644 to 2,000 s each on 16 vCPUs (AMD EPYC, Intel Xeon).", "r²SCAN response to a field in VASP, with no result, 2 runs: 68 to 91 s each on 16 vCPUs (AMD EPYC, Intel Xeon).", "r²SCAN+rVV10 elastic constants in VASP, 6 runs (98 to 102 atoms): 696 to 1,635 s each on 16 vCPUs (AMD EPYC, Intel Xeon).", "HSE06 levels in VASP, 4 runs (98 to 102 atoms): 126 to 335 s each on 16 vCPUs (AMD EPYC, Intel Xeon).", "r²SCAN optical spectrum in VASP, 4 runs (98 to 102 atoms): 412 to 1,110 s each on 16 vCPUs (AMD EPYC, Intel Xeon).", "r²SCAN response to a field in VASP, 2 runs (98 to 102 atoms): 4,393 to 6,372 s each on 16 vCPUs (AMD EPYC).", "r²SCAN+rVV10 force constants in VASP, 2 runs (98 to 102 atoms): 726 to 927 s each on 16 vCPUs (AMD EPYC)."]}